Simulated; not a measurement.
{"formula": "Na3PO4·3H2O", "space_group": "R3", "property": "spin–orbit splittings at the band edges", "method": {"name": "r²SCAN with spin–orbit coupling", "program": "dft", "known_error": "In our tests on 11 semiconductors with no atom heavier than tellurium, r²SCAN's split-off energies were typically 5% under the measured ones (in Carrier and Wei, arXiv:cond-mat/0403409), while its gaps are usually too narrow, and its spin splittings have had only one test against measurement (Sakano et al., arXiv:1205.3005)."}, "notes": ["The bands, and so the gap, were made self-consistent with spin–orbit coupling, with no atom moved.", "Coordinates of k are in the reciprocal axes of the conventional cell.", "The remaining notes are on the crystal's structure and ground state.", "The gap in r²SCAN is typically 20 to 30% too narrow, by our tests."], "values": {"r²SCAN_gap_without_the_coupling_eV": 5.46, "r²SCAN_gap_with_the_coupling_eV": 5.46, "valence_top_at": "zone-boundary point k = (0.5, 0.5, 0)", "conduction_bottom_at": "Γ", "valence_spin_splitting_meV": 0, "valence_spin_splitting_coefficient_α_eV_Å": "under 0.05", "conduction_spin_splitting_meV": 0, "conduction_spin_splitting_coefficient_α_eV_Å": "under 0.05"}, "structure": {"cell": {"a": 8.316, "c": 7.569}, "sites": [["Na", "9b", 0.0162, 0.2291, 0], ["H", "9b", 0.0266, 0.6835, 0.1998], ["H", "9b", 0.0356, 0.8404, 0.3175], ["P", "3a", 0, 0, 0.5999], ["O", "3a", 0, 0, 0.8024], ["O", "9b", 0.0783, 0.1999, 0.5248], ["O", "9b", 0.1249, 0.6846, 0.8716]], "relaxed_in": "r²SCAN", "starting_structure": "a guess, made by putting other elements into another crystal's structure, and relaxing or resizing it with learned potentials"}, "ground_state": {"method": "r²SCAN", "program": "dft", "energy_above_hull_meV_per_atom": 0, "magnetic_order": "none"}, "notes_on_the_results": {"notes": ["Without the coupling, the valence edge at the zone-boundary point k = (0.5, 0.5, 0) has three levels within 201 meV. With it, the second pair of levels there lies 89 meV lower than the first, and the third 202 meV lower. The closest fit to one threefold level has a split-off energy of 16 meV. That doesn't count as a value, since unrelated levels can fit so small an energy by chance.", "Without the coupling, the conduction edge isn't a threefold level that lies clear of the other bands, so it gets no split-off energy.", "Spins at the valence edge: the band's two branches lie within 1 meV of each other. Near the zone-boundary point k = (0.5, 0.5, 0) they have no splitting that is linear in k, or one with a coefficient under 0.05 eV Å. The fit gives about 0.007, which is too small to be resolved here.", "Spins at the conduction edge: the band's two branches lie within 1 meV of each other. Near Γ they have no splitting that is linear in k, or one with a coefficient under 0.05 eV Å."]}, "run_times": {"this_property": ["r²SCAN+SOC single point with band energies (17 atoms, 81 k-points, with a search for the band edges over many further k-points): 20 s on 16 vCPUs (Intel Xeon)."]}}